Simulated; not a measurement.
{"formula": "C21H15N3O", "space_group": "P-1", "property": "effective masses", "method": {"name": "r²SCAN+rVV10 without spin–orbit coupling or phonons, as the bare bands' conductivity masses, averaged over each edge's carriers at 300 K", "program": "The DFT code and BoltzTraP2 26.3.1"}, "notes": ["A carrier's mass is the harmonic mean over directions.", "The distance to the next band is the least at one k-point, among the states within 0.1 eV of the edge.", "A density-of-states mass gives the effective density of states at 300 K, and can lie under the conductivity mass where a band isn't parabolic.", "Values are capped at 50 mₑ. A heavier mass is only rough, and the interpolation's noise can make it far too light.", "Coordinates of k are in the reciprocal axes of the conventional cell.", "The remaining notes are on the crystal's structure and ground state.", "In a crystal of molecules, the gap in r²SCAN+rVV10 was typically 35 to 45% narrower than by G₀W₀ in our tests."], "caution": "Some of these results are doubtful; see the notes after them.", "values": {"electron_mass_mₑ": 19, "electron_masses_by_direction_mₑ": {"at 2° from a": 6.8, "at 6° from b": "over 50", "at 6° from the normal to the ab plane": "over 50"}, "electron_density_of_states_mass_mₑ": 14, "effective_density_of_conduction_states_at_300_K_per_cm3": 1.3e+21, "conduction_bottom_at": "zone-boundary point k = (0.5, 0, 0)", "distance_to_the_next_conduction_band_eV": 0.0, "hole_mass_mₑ": 16, "hole_masses_by_direction_mₑ": {"at 7° from a": 7.2, "at 6° from the normal to the ab plane": 33, "at 6° from b": "over 50"}, "hole_density_of_states_mass_mₑ": 13, "effective_density_of_valence_states_at_300_K_per_cm3": 1.1e+21, "valence_top_at": "Γ", "distance_to_the_next_valence_band_eV": 0.01}, "structure": {"cell": {"a": 5.912, "b": 10.843, "c": 12.153, "alpha": 78.02, "beta": 78.02, "gamma": 86.17}, "sites": [["C", "2i", 0.0125, 0.157, 0.2922], ["C", "2i", 0.0482, 0.323, 0.7474], ["C", "2i", 0.0517, 0.6812, 0.1328], ["C", "2i", 0.0605, 0.2186, 0.0544], ["C", "2i", 0.1309, 0.848, 0.8786], ["C", "2i", 0.1441, 0.1594, 0.463], ["C", "2i", 0.155, 0.8788, 0.7604], ["C", "2i", 0.2038, 0.224, 0.2255], ["C", "2i", 0.227, 0.2542, 0.1068], ["C", "2i", 0.251, 0.5517, 0.2997], ["C", "2i", 0.2576, 0.2473, 0.7437], ["C", "2i", 0.2784, 0.2029, 0.859], ["C", "2i", 0.321, 0.5664, 0.767], ["C", "2i", 0.3503, 0.5589, 0.1803], ["C", "2i", 0.3694, 0.4817, 0.3831], ["C", "2i", 0.3715, 0.9068, 0.2017], ["C", "2i", 0.391, 0.865, 0.3164], ["C", "2i", 0.4258, 0.2138, 0.6557], ["C", "2i", 0.42, 0.5756, 0.6497], ["C", "2i", 0.4344, 0.502, 0.8502], ["C", "2i", 0.4645, 0.1274, 0.8873], ["H", "2i", 0.0927, 0.119, 0.5537], ["H", "2i", 0.1468, 0.2621, 0.4503], ["H", "2i", 0.1535, 0.6105, 0.792], ["H", "2i", 0.2601, 0.8763, 0.9192], ["H", "2i", 0.2242, 0.966, 0.1817], ["H", "2i", 0.302, 0.9317, 0.708], ["H", "2i", 0.2612, 0.8931, 0.3842], ["H", "2i", 0.2876, 0.4756, 0.4726], ["H", "2i", 0.3165, 0.1222, 0.4308], ["H", "2i", 0.3349, 0.254, 0.2638], ["H", "2i", 0.3774, 0.3049, 0.0552], ["H", "2i", 0.3271, 0.6274, 0.5856], ["H", "2i", 0.3601, 0.4981, 0.9401], ["H", "2i", 0.4139, 0.2496, 0.567], ["H", "2i", 0.4814, 0.0977, 0.9759], ["O", "2i", 0.0236, 0.8779, 0.5918], ["N", "2i", 0.0481, 0.6123, 0.3352], ["N", "2i", 0.091, 0.246, 0.9329], ["N", "2i", 0.2448, 0.6244, 0.0952]], "relaxed_in": "r²SCAN+rVV10", "starting_structure": "a measured one from the Crystallography Open Database"}, "ground_state": {"method": "r²SCAN+rVV10", "program": "dft", "energy_above_hull_meV_per_atom": 205, "magnetic_order": "none"}, "notes_on_the_results": {"notes": ["Electrons, whose edge lies at the zone-boundary point k = (0.5, 0, 0): 6.77 mₑ at 2° from a, 140 at 6° from b and 960 at 6° from the normal to the ab plane, with a harmonic mean of 19.3. Their density-of-states mass, with all bands and valleys, is 14.2 mₑ. At the edge's own wavevector, the next band lies 0.01 eV higher. Among the states within 0.1 eV of the edge, that vertical distance falls to zero.", "Holes, whose edge lies at Γ: 7.20 mₑ at 7° from a, 32.6 at 6° from the normal to the ab plane and 70 at 6° from b, with a harmonic mean of 16.3. Their density-of-states mass, with all bands and valleys, is 12.5 mₑ. At the edge's own wavevector, the next band lies 0.03 eV lower. Among the states within 0.1 eV of the edge, that vertical distance falls to about 0.01 eV.", "HSE06 puts the conduction bottom at zone-boundary point k = (0.5, 0, 0.5), so the electrons' masses may differ from these."], "on_the_method": {"known_error": "We have no test on crystals of molecules or on bands as narrow as its electrons' and holes', whose masses depend strongly on the functional, and whose real carriers often hop as small polarons."}}, "run_times": {"this_property": ["r²SCAN+rVV10 single point with band energies, 5 runs (80 atoms, 16 k-points): from 6 s (bands at 2 k-points) to 76 s (bands at 320 k-points) on 16 vCPUs (AMD EPYC), summing to 3.5 min.", "BoltzTraP2, band interpolation and Boltzmann transport (80 atoms, 6 bands, 277 irreducible k-points): 3 s on 4 vCPUs (AMD EPYC).", "Together these used 56 vCPU-minutes."]}}